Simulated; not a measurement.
{"formula": "CaMgSiO4", "space_group": "Pnma", "property": "relaxed structure and ground state", "method": {"name": "rVV10", "program": "VASP 6.6.1", "in_general": "The crystal is relaxed with density functional theory in VASP, a plane-wave PAW code, using rVV10, a nonlocal van der Waals functional, with spin. DFT starts from a learned potential's guess (PET-MAD or PET-OMat) where that lies near the starting structure, and from the starting structure too where the guess goes far. A few collinear magnetic orders are tried wherever a moment survives, and the relaxation keeps the starting symmetry unless such an order lowers it. All this is at 0 K, for perfectly ordered crystals, without zero-point energy, spin–orbit coupling or a Hubbard U. VASP gives the energies, forces and stresses, and our own optimiser moves the atoms and the cell, with the stress corrected for the finite cutoff."}, "structure": {"cell": {"a": 11.146, "b": 6.413, "c": 4.867}, "sites": [["Ca", "4c", 0.2231, 0.25, 0.4779], ["Mg", "4a", 0, 0, 0], ["Si", "4c", 0.4183, 0.25, 0.9122], ["O", "4c", 0.0519, 0.25, 0.7476], ["O", "4c", 0.4223, 0.25, 0.2481], ["O", "8d", 0.148, 0.5439, 0.2721]], "relaxed_in": "rVV10", "starting_structure": "a measured one from the Crystallography Open Database", "before_relaxation": {"space_group": "Pnma", "cell": {"a": 11.11, "b": 6.389, "c": 4.828}, "sites": [["Ca", "4c", 0.2232, 0.25, 0.4775], ["Mg", "4a", 0, 0, 0], ["Si", "4c", 0.4184, 0.25, 0.911], ["O", "4c", 0.051, 0.25, 0.746], ["O", "4c", 0.4223, 0.25, 0.2457], ["O", "8d", 0.1475, 0.5457, 0.2733]]}}, "values": {"volume_Å3_per_atom": 12.43, "density_g_per_cm3": 2.99, "formation_energy_eV_per_atom": -3.13, "band_gap_eV": 4.42, "least_direct_gap_eV": 4.42, "magnetic_order": "none"}, "measured": ["Measured at an unlisted temperature: a = 11.110 Å, b = 6.389 Å and c = 4.828 Å (Pilati et al., Acta Crystallographica B, 1995; COD 2101344). The relaxed volume is 1.5% larger. In the measured cell, the relaxed fractional coordinates put every atom within 0.02 Å of its measured place."], "notes_on_the_results": {"notes": ["Relaxed CaMgSiO₄: space group Pnma, 28 atoms in the primitive cell, 12.43 Å³ per atom, 2.99 g/cm³", "Neighbours: Ca has 6 O at 2.29 to 2.49 Å [CaO₆ octahedron, angles 66 to 111°]. Mg has 6 O (2 at 2.10, 2 at 2.13 and 2 at 2.20 Å) [MgO₆ octahedron, angles 75 to 105°]. Si has 4 O (1 at 1.64, 2 at 1.66 and 1 at 1.68 Å) [SiO₄ tetrahedron, angles 102 to 116°]. O1 has 1 Si at 1.68 Å, 2 Mg at 2.10 Å and 1 Ca at 2.32 Å. O2 has 1 Si at 1.64 Å, 2 Mg at 2.20 Å and 1 Ca at 2.49 Å. O3 has 1 Si at 1.66 Å, 1 Mg at 2.13 Å and 2 Ca at 2.29 and 2.42 Å. The shortest Mg–Si distance is 2.72 Å, Ca–Si 3.03 Å, Mg–Mg 3.21 Å, Ca–Mg 3.48 Å and Si–Si 3.78 Å.", "Formation energy: −3.130 eV per atom, from fcc Ca (space group Fm-3m), hcp Mg (space group P6_3/mmc), Si (space group Fd-3m) and O₂ molecules.", "Magnetism: no moments survive from a start with parallel spins.", "Band gap (rVV10): 4.42 eV, direct, at Γ."]}, "run_times": {"this_calculation": ["VASP, rVV10 single point, 2 runs (28 atoms): 2.5 min (60 k-points) and 3.2 min (18 k-points, spin-polarised, light settings) on 32 vCPUs (AMD EPYC).", "The learned potential PET-OMat, finite-difference Hessian to precondition DFT's relaxation (28 atoms): 14 s on 4 vCPUs (AMD EPYC).", "VASP, rVV10 relaxation (28 atoms, 18 k-points, 3 steps): 2.9 min on 32 vCPUs (Intel Xeon).", "VASP, rVV10 single point with band energies (28 atoms, 24 k-points, bands at 70 k-points): 4.6 min on 32 vCPUs (AMD EPYC).", "Together these used 7.1 vCPU-hours."]}}